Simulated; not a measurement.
{"formula": "ScMgPdIn", "space_group": "F-43m", "property": "relaxed structure and formation energy", "method": {"name": "r²SCAN", "program": "dft", "known_error": "On alloys and other crystals with few anions or none in our tests, it missed measured formation enthalpies by 0.05 eV per atom and volumes by 1.5% on average. Its competing phases and elements may have used any of our builds. Put on one zero, their energies agreed within 0.13 meV per atom in nine of ten, but about one magnetic run in fifty ended in another state."}, "notes": ["A learned potential took the relaxation's first steps, and DFT finished it. No distortion of lower symmetry was looked for, except any that an order of spins or orbitals brings, so the crystal may be unstable against one.", "The hull is built from a list of measured and predicted phases of these elements, in the same method. Most of those were relaxed by a learned potential and then loosely by DFT, which in a few left the potential's cell as it was.", "In our tests the cohesive energies of 22 transition metals missed by 0.4 eV per atom on average, and a compound carries its elements' errors in proportion.", "The states at the Fermi level are averaged over about 0.1 eV.", "Our list of phases has no other structure of this formula, so none was compared."], "values": {"formation_energy_eV_per_atom": -0.583, "energy_above_hull_meV_per_atom": 77, "cohesive_energy_eV_per_atom": 3.64, "band_gap_eV": 0.0, "states_at_fermi_level_per_eV_per_atom": 0.54, "unenhanced_sommerfeld_coefficient_mJ_per_K2_per_mol_of_atoms": 1.27, "density_g_per_cm3": 6.3, "volume_Å3_per_atom": 19.13, "magnetic_order": "none", "dimensions_of_bonding": 3, "is_polar": false, "nearest_neighbours_Å": {"Mg–Pd": 2.92, "Sc–In": 2.92, "Sc–Pd": 2.92}, "neighbours": {"Sc": "4 Pd at 2.92 Å, 4 In at 2.92 Å and 6 Mg at 3.37 Å", "Mg": "4 Pd at 2.92 Å, 4 In at 2.92 Å and 6 Sc at 3.37 Å", "Pd": "4 Sc at 2.92 Å, 4 Mg at 2.92 Å and 6 In at 3.37 Å", "In": "4 Sc at 2.92 Å, 4 Mg at 2.92 Å and 6 Pd at 3.37 Å"}, "lowest_mixture_of_other_formulas": [{"formula": "Sc5Pd2In4", "space_group": "Pbam", "share_of_atoms": 0.458, "formation_energy_eV_per_atom": -0.746, "structure_is_by_analogy": true}, {"formula": "MgPd", "space_group": "Pm-3m", "share_of_atoms": 0.25, "formation_energy_eV_per_atom": -0.717, "structure_is_from": "the Materials Project"}, {"formula": "ScMgIn2", "space_group": "P4/mmm", "share_of_atoms": 0.167, "formation_energy_eV_per_atom": -0.439, "structure_is_from": "Alexandria"}, {"formula": "Mg2Pd", "space_group": "Fd-3m", "share_of_atoms": 0.125, "formation_energy_eV_per_atom": -0.528, "structure_is_from": "the Materials Project"}], "energy_above_that_mixture_meV_per_atom": 77}, "structure": {"cell": {"a": 6.739}, "sites": [["Sc", "4a", 0, 0, 0], ["Mg", "4b", 0.5, 0.5, 0.5], ["Pd", "4c", 0.25, 0.25, 0.25], ["In", "4d", 0.75, 0.75, 0.75]], "relaxed_in": "r²SCAN", "before_relaxation": {"source": "a calculated one from the Alexandria database", "space_group": "F-43m", "cell": {"a": 6.773}, "sites": [["Sc", "4a", 0, 0, 0], ["Mg", "4b", 0.5, 0.5, 0.5], ["Pd", "4c", 0.25, 0.25, 0.25], ["In", "4d", 0.75, 0.75, 0.75]]}}, "notes_on_the_results": {"notes": ["The formation energy is relative to hcp Sc (ferromagnetic in r²SCAN, unlike the real metal; the moments lower that metal by about 40 meV per Sc atom), hcp Mg, fcc Pd (ferromagnetic in r²SCAN, unlike the real metal; the moments lower that metal by about 10 meV per Pd atom) and tetragonal In.", "No lower state came from starting with parallel or opposed spins."]}, "run_times": {"relaxation_and_ground_state": ["The learned potential PET-MAD, first guess at the structure, which DFT may not use (4 atoms): 14 s on 4 vCPUs (AMD EPYC).", "r²SCAN single point, 8 runs: from 5 s (4 atoms, 5×5×5 k-mesh, spin-polarised) to 18 s (8 atoms, 256 k-points, spin-polarised, light settings) on 4 vCPUs (AMD EPYC), summing to 71 s.", "r²SCAN relaxation, 2 runs (4 atoms, 4 steps): 8 s (8×8×8 k-mesh) and 14 s (14×14×14 k-mesh) on 4 vCPUs (AMD EPYC).", "r²SCAN single point with band energies (4 atoms, 8×8×8 k-mesh, bands at 108 k-points): 9 s on 4 vCPUs (AMD EPYC).", "Together these used 7.7 vCPU-minutes."]}}